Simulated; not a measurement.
{"formula": "Ca4LaO(BO3)3", "space_group": "Cm", "property": "point defect", "of": {"defect": "Ca vacancy", "site": ["Ca", "4b", 0.1287, 0.3186, 0.3381]}, "method": {"name": "DD-RSH-CAM supercell at one k-point, with the atoms held where r²SCAN left them after a search in PBEsol, and corrected for its size", "program": "VASP 6.6.1, with our DFT code for the band gap and the permittivities, and pydefect 0.10.1 for the correction"}, "notes": ["At a charge of 0 or above, the vacancy's holes can bond the anions around it in many ways. So further starting structures brought those anions together, or moved one towards the empty site. The most promising new structures, if any, were also relaxed in r²SCAN, and count where it finds them clearly lower. A still lower one isn't ruled out. Much of the conduction-band bottom lies on La, whose 4f levels r²SCAN misplaces, so the defect's levels are less sure than usual.", "Only the nearest neighbours are listed, so longer bonds may be left out.", "In our tests on nine oxides of Zn, Cd or main-group metals, DD-RSH-CAM's gap was always wider than the measured one, by 0.7 eV on average. So this gap may be too wide, and levels may lie nearer one edge or both than is given.", "The remaining notes are on the crystal's structure and ground state.", "The gap in r²SCAN is typically 20 to 30% too narrow, by our tests."], "caution": "Some of these results are doubtful; see the notes after them.", "values": {"host_band_gap_eV": 8.05, "stable_charges": null, "transition_levels": [{"charges": "+2/-1", "above_valence_band_eV": null, "below_conduction_band_eV": null}, {"charges": "-1/-2", "above_valence_band_eV": 2.8, "below_conduction_band_eV": 5.25}]}, "structure": {"cell": {"a": 8.147, "b": 16.047, "c": 3.628, "beta": 101.4}, "sites": [["Ca", "4b", 0, 0.1144, 0], ["Ca", "4b", 0.1287, 0.3186, 0.3381], ["La", "2a", 0.3532, 0, 0.6652], ["B", "2a", 0.7412, 0, 0.3764], ["B", "4b", 0.3128, 0.1958, 0.7578], ["O", "2a", 0.1734, 0, 0.0818], ["O", "2a", 0.5683, 0, 0.279], ["O", "4b", 0.1601, 0.1687, 0.5588], ["O", "4b", 0.322, 0.2707, 0.9453], ["O", "4b", 0.326, 0.4252, 0.4247], ["O", "4b", 0.4554, 0.1485, 0.7631]], "relaxed_in": "r²SCAN", "starting_structure": "a measured one from the Crystallography Open Database"}, "ground_state": {"method": "r²SCAN", "program": "our DFT code", "energy_above_hull_meV_per_atom": 1, "magnetic_order": "none"}, "notes_on_the_results": {"notes": ["Charges from +2 to −2 were calculated, in a supercell of 72 atoms whose images lie 9.8 Å apart. There, at one mean-value k-point, away from Γ, VASP relaxed 40 defect structures with PBEsol, and then, with r²SCAN, the best at each charge that the defect held. A relaxation stops, often at its first step in the second functional, once it is predicted to gain under 4 meV more in the first or 8 meV in the second, and that gain is counted. One that runs out of steps may have up to 50 meV left. The size correction (after Kumagai and Oba) uses a static permittivity of 8.8 to 14.7 by axis. Of two sites it is on the one that is lowest at a charge of −2, by 0.15 eV in PBEsol. Its other charges were started only there, and on another site its levels may differ.", "VASP then ran DD-RSH-CAM on five of the defect's structures and on the perfect cell, with the atoms held. Those are the states that were stable in r²SCAN or might become so, and the hybrid hasn't tested any other charge. The valence-band top is the perfect cell's highest level, moved by r²SCAN's step from its k-point to the true top, and the gap of 8.1 eV is DD-RSH-CAM's by our DFT code. DD-RSH-CAM's share of exact exchange falls from 100% at short range to 33% at long range, which is the inverse of the crystal's electronic permittivity, and is half way between at 0.3 Å.", "As the Fermi level rises through the gap, the defect's charge seems to go from +2 to −1, then −2. (+2/−1) isn't settled: at a charge of 0, a further hole may well be held like the one before it, but this method can't show by how much. Whatever that state's energy, the charges +1 and −1 cross 1.40 eV above the valence-band top and 6.66 eV below the conduction-band bottom, so the acceptor level is at least that deep. The charge of +2 may not be stable at all, since the state at a charge of 0 may lie lower. (−1/−2) lies 2.80 eV above the valence-band top and 5.25 eV below the conduction-band bottom.", "Counting from the valence-band top, the study from r²SCAN's energies, in HSE06's gap of 6.1 eV, has (0/−1) not settled; (−1/−2) at 2.08 eV. That puts (−1/−2) 3.98 eV below HSE06's conduction-band bottom. That study's energy at a charge of −1 isn't plain r²SCAN's, whose self-interaction tends to spread a carrier. The trapped hole's energy is taken from its orbital, as calculated in the same structure without that carrier.", "At a charge of −2, its 6 nearest O (at first 2.33 to 2.56 Å away) move by 0.1 to 0.4 Å outwards, and its nearest B (at first 2.75 Å away) moves about 0.1 Å outwards. At a charge of −1, with one unpaired electron and 78% of the atoms' spin on one O, its 6 nearest O (at first 2.33 to 2.56 Å away) move by up to 0.4 Å outwards, and its nearest B (at first 2.75 Å away) moves about 0.05 Å outwards. At a charge of +2, one O atom nearby moves 2.2 Å, into the empty site, and then has 2 O at 1.49 Å.", "At a charge of +2, DD-RSH-CAM leaves a force of 3.0 eV/Å, net of any in the perfect cell, on an atom, so that state might gain up to some tenths of an eV by relaxing. With self-interaction taken out, the study in r²SCAN traps a hole 2.08 eV from the valence-band top, at a charge of −1. Methods can differ by half an eV or more on such a carrier, even on one structure.", "These further numbers aren't settled. By DD-RSH-CAM's own states, at +2, +1, −1 and −2, (+2/−1) lies 1.63 eV above the valence-band top."], "on_the_method": {"known_error": "This sort of defect wasn't checked systematically, but donors' levels deeper than 0.1 eV were 0.4 eV from measured ones on average, and anion vacancies' 0.2 eV."}}, "run_times": {"this_property": ["Our DFT code, r²SCAN DFPT permittivity and Born charges with their ground state (18 atoms, 48 k-points, further k-points of its own for the field's response): 12 s on 16 vCPUs (AMD EPYC).", "Our DFT code, RPA@r²SCAN dielectric matrix at one q-point with its ground state (18 atoms, 3 k-points, 970 empty bands, 150 eV screening cutoff): 27 s on 16 vCPUs (AMD EPYC).", "Our DFT code, DD-RSH-CAM single point (18 atoms, 24 k-points): 61 s on 16 vCPUs (AMD EPYC).", "Our DFT code, r²SCAN single point (18 atoms, 48 k-points): 15 s on 4 vCPUs (AMD EPYC).", "Our DFT code, HSE06 single point (18 atoms, 24 k-points): 41 s on 16 vCPUs (AMD EPYC).", "Our DFT code, r²SCAN single point with band energies (18 atoms, 81 k-points, bands at 4 k-points): 18 s on 4 vCPUs (AMD EPYC).", "Our DFT code, r²SCAN DFPT Γ-point phonons, permittivity and Born charges with their ground state (18 atoms, 48 k-points, further k-points of its own for the field's response): 48 s on 16 vCPUs (AMD EPYC).", "pydefect, finite-size charge corrections, 45 runs: 2 to 7 s each on 4 vCPUs, summing to 2.3 min.", "Its runs, timed or not, include those on the perfect crystal, and the semilocal search for the defect's structures."]}}